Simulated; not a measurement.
{"formula": "CaSnN2", "space_group": "I-42d", "property": "Mössbauer parameters", "of": {"nucleus": "119Sn"}, "method": {"name": "r²SCAN", "program": "dft", "known_error": "In our tests its isomer shifts missed 27 measured ones by 0.12 mm/s on average, and its splittings were typically a quarter off, and too large for tin(II)."}, "notes": ["The parameters are for atoms at rest. Velocities are for the γ ray of 23.87 keV. The splitting has the sign of eQVzz, for the excited level's tabulated quadrupole moment Q of −132 mb (Stone, IAEA, INDC(NDS)-0833, 2021).", "The isomer shift is against CaSnO₃ or SnO₂, from the density at the nucleus by a straight line that is fitted to the measured shifts of 27 sites. How well it ranks similar crystals hasn't been tested.", "Spin–orbit coupling is left out, which can move the gradients at and beside Sn. In our tests it moved some heavy elements' by next to nothing, and Bi's in Bi₂Se₃ by over half.", "The remaining notes are on the crystal's structure and ground state.", "The gap in r²SCAN is typically 20 to 30% too narrow, by our tests."], "structure": {"cell": {"a": 5.647, "c": 7.919}, "sites": [["Ca", "4a", 0, 0, 0], ["Sn", "4b", 0, 0, 0.5], ["N", "8d", 0.2964, 0.25, 0.125]], "relaxed_in": "r²SCAN", "starting_structure": "a calculated one from the Alexandria database"}, "values": {"sites": {"Sn": {"isomer_shift_mm_per_s": 0.93, "quadrupole_splitting_mm_per_s": -0.68, "Vzz_1e21_V_per_m2": 8.17, "asymmetry": 0, "Vzz_axis": "along c"}}}, "ground_state": {"method": "r²SCAN", "program": "dft", "energy_above_hull_meV_per_atom": 48, "magnetic_order": "none"}, "notes_on_the_results": {"notes": ["By Löwdin's projections, Sn's valence shell holds 0.97 s and 1.79 p electrons, of which the p orbital along the axis of Vzz holds 0.60 electrons, and the two across it 0.60 each on average. These counts move charge from anions to cations, so they compare only between sites with like neighbours, and to about 0.03 electron. In our tests an imbalance of under 0.2 electron followed the gradient poorly. In a few test crystals an s electron was worth about +3.6 mm/s of shift, and a p electron −0.4.", "The remaining notes are on the crystal's structure and ground state.", "The crystal lies 48 meV per atom above another structure of this formula, one from Alexandria in space group R-3m."]}, "run_times": {"this_property": ["r²SCAN single point with electric field gradients (8 atoms, 7×7×7 k-mesh): 9 s on 4 vCPUs (Intel Xeon).", "r²SCAN single point (8 atoms, 7×7×7 k-mesh): 13 s on 4 vCPUs (Intel Xeon).", "Together these used 88 vCPU-seconds."]}}